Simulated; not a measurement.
{"series": "on several surfaces: first SiH₂(NEt₂)₂ binds at X–H and loses NEt₂ as HNEt₂; and in this step an H atom takes the grafted group's NEt₂, as HNEt₂", "what_changes": "the surface", "about": "These values are gathered from the members' own records, and the series may have further members that aren't given here. A pair of members is compared in the methods that have both. The methods disagree on it if two put it in opposite orders, each by more than any stated margin, and it's otherwise too close to tell if one is within that margin. Signs are counted likewise. A percentage is null where the mean size is within the margin. Agreement between methods doesn't show that they're right.", "quantities": [{"quantity": "the reaction energy, in eV", "methods_and_checks": [{"for": ["α-cristobalite SiO₂(101) with 4.9 single silanols per nm²"], "about": "Plane-wave PAW DFT on slabs in the DFT code, with no zero-point terms. A learned potential proposed the structures, r²SCAN+rVV10 converged them, and any other method is a single point on those. This sort of step hasn't been checked against measurements. Where 17 of our saddles' energies from the gas were set against experiments, mostly for small molecules on silicon and metals, r²SCAN+rVV10 was off by 0.38 eV on average (70% of their mean size), and too low in 16. On the same structures the error was 0.30 eV (55%) in rev-vdW-DF2, 0.28 eV (51%) in RPBE. RPBE has no dispersion term, so can put a state that dispersion binds, as it does a large adsorbed molecule, far too high. The methods' agreement is therefore also counted without it."}, {"for": ["β-Si₃N₄(0001) with 6.0 NH₂ and 6.0 NH per nm²"], "about": "Plane-wave PAW DFT on slabs in the DFT code, with no zero-point terms. A learned potential proposed the structures, r²SCAN+rVV10 converged them, and any other method is a single point on those. This sort of step hasn't been checked against measurements. Where 17 of our saddles' energies from the gas were set against experiments, mostly for small molecules on silicon and metals, r²SCAN+rVV10 was off by 0.38 eV on average (70% of their mean size), and too low in 16. On the same structures the error was 0.30 eV (55%) in rev-vdW-DF2, 0.28 eV (51%) in RPBE. RPBE has no dispersion term, so can put a state that dispersion binds, as it does a large adsorbed molecule, far too high. The methods' agreement is therefore also counted without it. A value “on a cluster” is a hybrid's on the slab, corrected to the named method on a cluster that is cut from it, and so isn't independent of that hybrid's."}], "members": [{"member": "α-cristobalite SiO₂(101) with 4.9 single silanols per nm²", "r²SCAN+rVV10": 0.29, "HSE06-D3(BJ)": 0.29, "rev-vdW-DF2": 0.15, "RPBE": -0.58, "ωB97M-V": 0.45}, {"member": "β-Si₃N₄(0001) with 6.0 NH₂ and 6.0 NH per nm²", "note": "Its own record lists a doubt. Its radical was aimed by rule.", "r²SCAN+rVV10": -0.11, "CCSD(T) on a cluster": 0.03, "HSE06-D3(BJ)": -0.07, "rev-vdW-DF2": -0.29, "RPBE": -0.97, "ωB97M-V on a cluster": 0.06}], "agreement": {"margin": 0.03, "all methods but RPBE and CCSD(T) on a cluster and ωB97M-V on a cluster": {"on_each_member's_sign": {"agree": 2, "disagree": 0}, "on_each_pair's_order": {"agree": 1, "disagree": 0}}, "all methods": {"on_each_member's_sign": {"agree": 0, "disagree": 2}, "on_each_pair's_order": {"agree": 1, "disagree": 0}}, "HSE06-D3(BJ) against r²SCAN+rVV10": {"on_each_member's_sign": {"agree": 2, "disagree": 0}, "on_each_pair's_order": {"agree": 1, "disagree": 0}, "mean_difference": 0.02, "mean_absolute_difference_as_percent_of_the_mean_size": 10.0, "mean_absolute_difference_in_changes_between_members_as_percent_of_their_mean_size": 10.0}, "rev-vdW-DF2 against r²SCAN+rVV10": {"on_each_member's_sign": {"agree": 2, "disagree": 0}, "on_each_pair's_order": {"agree": 1, "disagree": 0}, "mean_difference": -0.16, "mean_absolute_difference_as_percent_of_the_mean_size": 80.0, "mean_absolute_difference_in_changes_between_members_as_percent_of_their_mean_size": 10.0}, "RPBE against r²SCAN+rVV10": {"on_each_member's_sign": {"agree": 1, "disagree": 1}, "on_each_pair's_order": {"agree": 1, "disagree": 0}, "mean_difference": -0.865, "mean_absolute_difference_as_percent_of_the_mean_size": 432.5, "mean_absolute_difference_in_changes_between_members_as_percent_of_their_mean_size": 2.5}}}]}